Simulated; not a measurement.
{"step": "Sc(CH3C(CH2)CH3)Cl2* → ScCl2* + CH3C(CH2)CH3*", "face": "Al₃Sc(111)", "about": "Part of a network of reactions for the thermal atomic layer deposition of Al3Sc on itself. The slab was cut from the crystal at rev-vdW-DF2's lattice (a = 4.094 Å), and is 7.3 Å thick, with its lowest 50% of atoms held and Al and Sc outermost. In rev-vdW-DF2 it had the lowest surface energy of 9 endings of 5 low-index faces that aren't polar, each in its smallest cell, at chemical potentials midway between those of the film's equilibria with its two neighbouring solids. In rev-vdW-DF2's tests of this slab with Cl, CO and an adatom, a finer k-mesh than the energies' moved an energy of adsorption by up to 0.03 eV (2.3%), a wider cell (where the site was the same) by 0.04 eV (2.8%), and more held layers by 0.11 eV (7.6%), where the percentages are of those energies' mean size.", "method": "Plane-wave PAW DFT in our DFT code. rev-vdW-DF2 made the structures and vibrations, from starts that learned potentials proposed, and r²SCAN+rVV10, optB88-vdW and RPBE are single points on those structures. optB88-vdW is close kin to rev-vdW-DF2, so their agreement shows little, and RPBE has no dispersion, so it binds large fragments too weakly. A star marks what is adsorbed. Each fragment is alone in its cell on a clean face, where a film that grows is crowded and rough. Energies are electronic, with no zero-point energy unless they say so. The slab is Al48Sc16, with its lowest 32 atoms held, in a cell of 1.16 nm² by 25 Å, with a dipole correction. Its k-mesh is 2×2 shifted for structures and 3×3 shifted for energies, which are extrapolated from a Gaussian smearing of 0.2 eV. Each energy had a search for lower electronic states. rev-vdW-DF2's also tested for a magnet, and the other methods have spin only where it found one. Wavenumbers are with the slab held still, so by the reduced mass the stretch of a bond to one of its atoms is too low, by up to about half where that atom is much the lighter. Reactants and products are each at their lowest found, and apart, from runs that aren't among those timed here. Atoms count as bonded within 1.22 times the sum of their covalent radii plus 0.1 Å, and hollows of different stacking aren't told apart.", "search": "The learned potential PET-MAD began 32 scans, and refined the lowest, which it also tried at 24 other places. Another learned potential climbed from 32 copies of the lowest tops. DFT tried 2 of the lowest paths, and a lower one may exist. Moves between sites and conformers are taken to be faster than the step. One calculator jumped between all these structures, which is the likely cause of any warning on its trajectory's energy.", "known_errors": ["Against 15 barriers of small molecules on Ru, Rh, Ir and NiAl, derived from measurements (three are those of functionals that match molecular beams, one of them RPBE), the mean absolute error was 0.41 eV (46% of the mean size) in rev-vdW-DF2, 0.50 (55%) in r²SCAN+rVV10, 0.35 (39%) in optB88-vdW and 0.16 (18%) in RPBE. On average rev-vdW-DF2 put the 7 from the gas 0.56 eV (77%) too low, the 5 splittings on the surface 0.29 eV (31%) too low and the 3 recombinations 0.28 eV (22%) too high. In rev-vdW-DF2, 29 differences between them of over 0.2 eV (0.87 on average) were 58% off, and 86% had the right sign. So rev-vdW-DF2 missed our pass mark (0.2 eV and 25%, with differences under 50% off and 85% right in sign). RPBE met it. Trends between faces are barely tested. No measured case had a halogen, a precursor or a large ligand, or was on Mo or a silicide.", "In all 26 whole reactions that were checked against tabulated enthalpies (of metal halides, carbonyls and RuO₄), all four methods put the way from the gaseous precursor to the film too far uphill, by a mean 1.6 to 1.9 eV a molecule (47% to 57% of the mean size). Their spread doesn't show this error, and how it's shared among the steps is unknown.", "A random 162 steps were searched again on PET-MAD alone, about three times as hard and from another seed. In rev-vdW-DF2 its top was over 0.1 eV lower (about 14% of a typical barrier) in 24, and that much higher in 11. Only 10 of the lower ones were converged saddles that lead to the products, and those were at most 0.5 eV lower.", "As a test of the program alone, VASP made r²SCAN+rVV10 single points on the same structures for 1099 steps of smaller fragments without spin. Its barriers differed from our DFT code's by a mean 0.004 eV (0.6% of their mean size), and by at most 0.03."], "outcome": "On the lowest proposed path DFT couldn't converge this step's saddle, so the barrier is only an estimate, which may be too high or too low. The top is no stationary point: DFT relaxed it with its reacting coordinates held where PET-MAD's path was highest, and with springs on any other bond within the adsorbate that was about to part. Its distances from the slab were held too, as a first relaxation slid away from that point or was otherwise unsound. ", "reaction_energy_eV": {"rev-vdW-DF2": 0.41, "r²SCAN+rVV10": 0.46, "optB88-vdW": 0.43, "RPBE": 0.33, "range": "0.13 eV, 32% of their mean size (0.05 eV without RPBE)", "signs": "agree"}, "in_rev-vdW-DF2": {"apart": {"Sc(CH3C(CH2)CH3)Cl2*": "Sc to 3 Al and 2 Sc; Cl to 1 Sc (×2)", "ScCl2*": "Sc to 3 Al and 2 Sc; Cl to 1 Sc (×2)", "CH3C(CH2)CH3*": "no bond to the slab"}, "at_the_top": {"bonds_to_the_slab_Å": {"Sc1–Al(s)": [2.71, 2.89, 2.9], "Sc1–Sc(s)": [3.65, 3.65], "Cl14–Sc(s)": [2.68], "Cl15–Sc(s)": [2.68]}, "own_bonds_Å": {"Sc1–H3": 2.28, "C2–C5": 1.35, "C5–C6": 1.5, "C5–C10": 1.5, "Sc1–Cl14": 2.45, "Sc1–Cl15": 2.45}, "bader_charge_e": -0.1, "bader_charges_e": {"Sc1": 1.47, "C2": -0.15, "C5": -0.01, "C6": 0.02, "C10": 0.0, "Cl14": -0.74, "Cl15": -0.74}, "work_function_eV": {"clean": 4.43, "with_it": 3.86}, "d_band_centre_of_the_bonded_atoms_when_clean_eV": 1.95, "largest_move_of_a_slab_atom_Å": 0.33, "wavenumbers_cm-1": "61i 34i 34 57 61 78 84 103 119 132 135 139 175 209 223 280 307 377 412 424 705 806 826 930 949 1012 1045 1058 1272 1347 1352 1362 1401 1417 1422 1436 1607 2908 2918 2923 2957 2965 3011 3016 3104", "structure_Å": "Sc1 0.00 0.00 2.00; C2 2.44 1.13 3.20; H3 1.42 0.88 3.55; H4 3.12 0.29 3.04; C5 2.85 2.40 3.36; C6 1.90 3.50 3.72; H7 1.99 4.34 3.01; H8 0.85 3.17 3.73; H9 2.15 3.91 4.72; C10 4.30 2.76 3.30; H11 4.93 1.96 2.90; H12 4.65 2.98 4.33; H13 4.47 3.68 2.72; Cl14 -1.93 1.35 2.67; Cl15 0.18 -2.35 2.65; Sc(s) 0.29 -3.09 0.08; Sc(s) -2.54 1.80 0.10; Al(s) 0.33 1.88 -0.18; Al(s) 1.79 -0.65 -0.19; Al(s) -1.19 -0.68 -0.34"}}, "run_times": ["a search for a fragment's poses with the learned potential PET-MAD (79 atoms): 562 s on 16 vCPUs (AMD EPYC).", "a search for a step's saddles with the learned potential PET-MAD (79 atoms): 1,211 s on 16 vCPUs (AMD EPYC).", "rev-vdW-DF2 search for a saddle and its ends in our DFT code, with the learned potential PET-MAD choosing the steps, 2 runs (79 atoms): 1,327 to 2,126 s each on 16 vCPUs (AMD EPYC, Intel Xeon).", "rev-vdW-DF2 relaxation of a slab in our DFT code (64 atoms): 17 s on 16 vCPUs (AMD EPYC).", "rev-vdW-DF2 single point on a slab in our DFT code, with a search for lower electronic states, 3 runs (64 to 79 atoms): 14 to 308 s each on 16 vCPUs (AMD EPYC, Intel Xeon).", "r²SCAN+rVV10 single point on a slab in our DFT code, with a search for lower electronic states, 2 runs (64 to 79 atoms): 59 to 114 s each on 16 vCPUs (AMD EPYC).", "optB88-vdW single point on a slab in our DFT code, with a search for lower electronic states, 2 runs (64 to 79 atoms): 23 to 35 s each on 16 vCPUs (AMD EPYC).", "RPBE single point on a slab in our DFT code, with a search for lower electronic states, 2 runs (64 to 79 atoms): 12 to 20 s each on 16 vCPUs (AMD EPYC).", "searches for saddles and their ends with a learned potential, and not DFT (79 atoms): 25 s on one shared H100.", "rev-vdW-DF2 relaxation of a held top in our DFT code, with the learned potential PET-MAD choosing the steps, 2 runs (79 atoms): 49 to 86 s each on 16 vCPUs (AMD EPYC, Intel Xeon).", "rev-vdW-DF2 force constants of an adsorbate by finite differences in our DFT code, 3 runs (79 atoms): 299 to 1,265 s each on 16 vCPUs (AMD EPYC, Intel Xeon)."]}